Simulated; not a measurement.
{"fragment": "H", "formula": "H", "covered_by": "iPr-amd*, 2 in the cell, or 1.1 a nm²", "abbreviations": {"iPr-amd": "N,N'-diisopropylacetamidinate, C8H17N2"}, "face": "θ-CuAl₂(001)", "about": "Part of a network of reactions for the thermal atomic layer deposition of CuAl2 on itself. The slab was cut from the crystal at rev-vdW-DF2's lattice (a = 6.044, c = 4.870 Å), and is 7.1 Å thick, with its lowest 55% of atoms held and Al outermost. In rev-vdW-DF2 it had the lowest surface energy of 29 endings of 9 low-index faces that aren't polar, each in its smallest cell, at chemical potentials midway between those of the film's equilibria with its two neighbouring solids. In rev-vdW-DF2's tests of this slab with Cl, CO and an adatom, a finer k-mesh than the energies' moved an energy of adsorption by up to 0.07 eV (5.8%), a wider cell (where the site was the same) by 0.02 eV (1.8%), and more held layers by 0.10 eV (8.0%), where the percentages are of those energies' mean size. The film is taken to be this form of the crystal, though it may grow in another, or be amorphous.", "method": "Plane-wave PAW DFT in our DFT code. rev-vdW-DF2 made the structures and vibrations, from starts that learned potentials proposed, and r²SCAN+rVV10, optB88-vdW and RPBE are single points on those structures. optB88-vdW is close kin to rev-vdW-DF2, so their agreement shows little. RPBE has no dispersion, so it binds large fragments too weakly, to the slab and to each other. A star marks what is adsorbed. Energies are electronic, with no zero-point energy unless they say so. PET-MAD ran with D3 dispersion. The slab is Al80Cu30, with its lowest 60 atoms held, in a cell of 1.83 nm² by 25 Å, with a dipole correction. Its k-mesh is 2×2 shifted for structures and 3×3 for energies, which are extrapolated from a Gaussian smearing of 0.2 eV. Each energy had a search for lower electronic states. rev-vdW-DF2's also tested for a magnet, and the other methods have spin only where it found one. In a bond or a structure the slab's atoms are marked (s) and the layer's (l), and z is from the slab's highest atom under the layer alone. Atoms count as bonded within 1.22 times the sum of their covalent radii plus 0.1 Å, and hollows of different stacking aren't told apart. Wavenumbers are with the slab held still, so by the reduced mass the stretch of a bond to one of its atoms is too low, by up to about half where that atom is much the lighter. The layer is held still too, so the stretch of a heavy atom's bond to one of its light atoms can be several times too low. The layer's copies are spectators, and whatever the equation names is added to them. Every structure has that same count, which stay whole on the slab but are arranged anew, and its energy is taken against the layer alone, as its own search arranged it, which needn't be the lowest way. What is added can squeeze the spectators into the rest of a small cell, which can cost more than on a wide face at this coverage. Only a metal atom that is added, bare or in a complex, may bond to spectators, and not if one of its ligands is their like. Any other bond to one counts as another species, and so as another step. Whether such a layer would form, or last at a process's temperature, isn't tested here.", "the_layer_alone_in_rev-vdW-DF2": {"copies_by_their_bonds": {"N to 1 Al (×2)": 2}}, "known_errors": ["Against 9 binding energies of H, O and small molecules on Ru, Rh and Ir, derived from measurements, the mean absolute error was 0.33 eV (29% of the mean size) in rev-vdW-DF2, 0.49 (43%) in r²SCAN+rVV10, 0.33 (29%) in optB88-vdW and 0.29 (25%) in RPBE. In rev-vdW-DF2, all of them were too strong. RPBE's error is mostly that of NH₃ and two alkanes, which it binds too weakly or not at all. In rev-vdW-DF2, 7 differences between them of over 0.2 eV (0.61 on average) were 25% off, and 100% had the right sign. So rev-vdW-DF2 missed our pass mark (0.2 eV and 25%, with differences under 50% off and 85% right in sign). Trends between faces are barely tested. No measured case had a halogen, a precursor or a large ligand, or was on Mo or a compound.", "That check is of clean faces. Among spectators only two values were checked, water's binding among O on Ru and CO's barrier to burning among O on Rh (with 0.44 of a layer, against the measured 0.5), and the mean absolute error was 0.18 eV (20% of the mean size) in rev-vdW-DF2, 0.33 (37%) in r²SCAN+rVV10, 0.18 (21%) in optB88-vdW and 0.27 (30%) in RPBE. These are too few for a pass.", "A lower arrangement may exist. A fragment that is no step's reactant has seldom had such a start.", "Of 161 random states and tops on covered faces, a search twice as long from another seed found one lower by over 0.1 eV for 29 (18%), by 1.12 eV at most, and only a higher one for 25. It found one for 1 of the 2 that had none.", "In 14 random cases with no spin in the narrower cells, VASP's r²SCAN+rVV10 gave the saddles' heights over their two ends within 0.008 eV of this program's on average (1.0% of their mean size), and 0.04 eV at worst."], "search": "The learned potential PET-MAD relaxed 122 starts, and then 64 changes to the lowest. Some were set aside, as a spectator broke up (2 starts); it bonded to a spectator (1 start). Another learned potential relaxed the lowest again. DFT relaxed 4 of the proposed structures.", "reaction": "0.5 H2(g) → H*", "its_energy_eV": {"covered": {"rev-vdW-DF2": -0.19, "r²SCAN+rVV10": -0.18, "optB88-vdW": -0.25, "RPBE": -0.07, "range": "0.18 eV, 104% of their mean size (0.07 eV without RPBE)", "signs": "agree"}, "clean": {"rev-vdW-DF2": -0.09, "r²SCAN+rVV10": -0.07, "optB88-vdW": -0.14, "RPBE": -0.03}}, "rise_from_the_clean_face_eV": {"rev-vdW-DF2": -0.1, "r²SCAN+rVV10": -0.11, "optB88-vdW": -0.11, "RPBE": -0.04, "range": "0.07 eV, of values near zero (0.01 eV without RPBE)", "signs": "agree"}, "in_rev-vdW-DF2": {"bonded": "H to 1 Al", "bonded_on_the_clean_face": "H to 1 Al", "bonds_to_the_slab_Å": {"H1–Al(s)": [1.62]}, "bader_charge_e": -0.71, "work_function_eV": {"the_layer_alone": 2.96, "with_it": 3.06}, "wavenumbers_cm-1": "425 492 1680", "to_the_nearest_spectators_Å": ["H1–H(l) 2.21", "H1–H(l) 2.92"], "structure_Å": "H1 0.00 0.00 1.59; Al(s) -0.39 0.13 0.02; H(l) -1.77 0.28 2.88; H(l) 2.08 -1.61 2.87"}, "notes": ["Some of the clean face's values are from a cell of another width."], "run_times": ["a search for a fragment's layers with the learned potential PET-MAD (245 atoms): 4,345 s on 16 vCPUs (AMD EPYC).", "anneals by molecular dynamics, and relaxations with a learned potential, and not DFT (164 atoms): 120 s on one shared H100.", "relaxations with a learned potential, and not DFT, 2 runs (164 to 165 atoms): 2 to 3 s each on one shared H100.", "rev-vdW-DF2 relaxation of a slab in our DFT code, 9 runs (164 to 165 atoms): 231 to 535 s each on 16 vCPUs (AMD EPYC, Intel Xeon).", "rev-vdW-DF2 single point on a slab in our DFT code, with a search for lower electronic states, 5 runs (164 to 165 atoms): 42 to 731 s each on 16 vCPUs (AMD EPYC, Intel Xeon).", "a search for a fragment's poses with the learned potential PET-MAD (111 atoms): 78 s on 16 vCPUs (AMD EPYC).", "a search for a fragment's poses among spectators with the learned potential PET-MAD (165 atoms): 1,413 s on 16 vCPUs (Intel Xeon).", "r²SCAN+rVV10 single point on a slab in our DFT code, with a search for lower electronic states, 2 runs (164 to 165 atoms): 327 to 453 s each on 16 vCPUs (Intel Xeon).", "optB88-vdW single point on a slab in our DFT code, with a search for lower electronic states, 2 runs (164 to 165 atoms): 100 to 101 s each on 16 vCPUs (Intel Xeon).", "RPBE single point on a slab in our DFT code, with a search for lower electronic states, 2 runs (164 to 165 atoms): 59 to 65 s each on 16 vCPUs (AMD EPYC).", "rev-vdW-DF2 force constants of an adsorbate by finite differences in our DFT code (165 atoms): 150 s on 16 vCPUs (Intel Xeon)."]}